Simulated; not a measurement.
{"formula": "TiTa6Ru2", "space_group": "C2/m", "property": "Bader charges", "method": {"name": "r²SCAN, with Bader's analysis of the density", "program": "our DFT code", "known_error": "In our tests on over 100 crystals, our DFT code's and VASP's mean charges of an element differed by 0.01 e in the median, and by about 0.3 e at most, in perchlorates, where our DFT code's match a calculation with all the electrons."}, "notes": ["Sites are numbered by element in the order of the structure's list, and are given only where an element's atoms differ by 0.05 e or more.", "A Bader charge is not an oxidation state: in a salt it's usually smaller, and in an alloy it also counts how the atoms share the space.", "Our own script averages the atoms' charges, and gives any maximum of the density on a bond between two like atoms of a non-metal or metalloid to those atoms.", "Electrons between the atoms, as in an electride, count as an atom's unless the density has a maximum there.", "The values leave out spin–orbit coupling."], "values": {"mean_charges_e": {"Ti": 1.28, "Ta": 0.28, "Ru": -1.47}, "charges_of_unlike_sites_e": {"Ta1": 0.29, "Ta2": 0.18, "Ta3": 0.35}, "mean_basin_volumes_Å3": {"Ti": 10.3, "Ta": 16.6, "Ru": 20.2}}, "structure": {"cell": {"a": 10.32, "b": 3.181, "c": 9.733, "beta": 109.72}, "sites": [["Ti", "2a", 0, 0, 0], ["Ta", "4i", 0.0034, 0, 0.3286], ["Ta", "4i", 0.3266, 0, 0.1116], ["Ta", "4i", 0.3297, 0, 0.4372], ["Ru", "4i", 0.3376, 0, 0.7824]], "relaxed_in": "r²SCAN", "starting_structure": "a calculated one from the Alexandria database"}, "ground_state": {"method": "r²SCAN", "program": "our DFT code", "energy_above_hull_meV_per_atom": 41, "magnetic_order": "none"}, "run_times": {"this_property": ["Our DFT code, r²SCAN single point with Bader charges (9 atoms, 576 k-points): 22 s on 16 vCPUs (AMD EPYC)."]}}